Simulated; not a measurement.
{"formula": "Zr6TiBi2", "space_group": "P-62m", "property": "surface energy and work function", "of": {"face": "(1 1 -2 0)", "terminations": ["2 Zr, with TiBi2 at 0.94 Å beneath it as cut", "Zr, with 2 Zr at 0.34 Å beneath it as cut"]}, "method": {"name": "r²SCAN on a slab", "program": "dft", "known_error": "In our r²SCAN tests, work functions were 0.2 eV too low on average and up to 0.7 (37 faces of 16 crystals), and five elements' mean surface energies within 21% of measurement; compounds' are untested."}, "notes": ["The surface stress is rough: in our test on one face of a metal, it went from 0.8 to 1.9 N/m with the mesh and the thickness.", "The cut breaks 18.8 Zr–Zr (3.34 to 3.47 Å), 15.0 Zr–Bi (3.04 to 3.11 Å) and 1.9 Zr–Ti (3.10 Å) bonds per nm², for the two new faces together.", "The slab's two sides differ, so its energy and stress are their means, and any pair of numbers is in the order of the terminations.", "The slab is bare and stoichiometric. A learned potential (PET-OMat) chose its cut and starting positions, from which r²SCAN relaxed it, with its middle held. A reconstruction may have been missed, and no other thickness was tried.", "The values leave out spin–orbit coupling."], "values": {"mean_surface_energy_J_per_m2": 1.35, "work_function_eV": [3.55, 3.38], "mean_tensile_surface_stress_averaged_over_directions_N_per_m": 0.4, "outer_atoms_move_out_from_slab_middle_A": [{"Zr": -0.11}, {"Zr": 0.01}]}, "structure": {"cell": {"a": 7.842, "c": 3.926}, "sites": [["Zr", "3f", 0.3948, 0, 0], ["Zr", "3g", 0.7596, 0, 0.5], ["Ti", "1a", 0, 0, 0], ["Bi", "2d", "1/3", "2/3", 0.5]], "relaxed_in": "r²SCAN", "starting_structure": "a calculated one from the Open Quantum Materials Database", "slab": {"atoms": 27, "thickness_A": 11.8, "surface_cell": {"a": 3.93, "b": 13.58, "gamma": 90.0}}}, "ground_state": {"method": "r²SCAN", "program": "dft", "energy_above_hull_meV_per_atom": 0, "magnetic_order": "none"}, "notes_on_the_results": {"notes": ["Another cut of this face gives 1.46 J/m², as the mean of its two sides."]}, "run_times": {"this_property": ["The learned potential PET-OMat, first guess at the structure, which DFT may not use (9 atoms): 9 s on 4 vCPUs (AMD EPYC).", "The learned potential PET-OMat, screening and relaxations of candidate slabs, 3 runs (at most 112 atoms): from 24 s (1 face) to 2.4 min (9 faces) on 16 vCPUs (Intel Xeon), summing to 3.6 min.", "r²SCAN relaxation in a fixed cell, 4 runs (cell with vacuum): from 34 s (18 atoms, 50 k-points, 6 steps) to 69 s (27 atoms, 25 k-points, 6 steps) on 16 vCPUs, summing to 3.7 min.", "r²SCAN single point, 4 runs (cell with vacuum): from 26 s (27 atoms, 49 k-points) to 65 s (27 atoms, 56 k-points) on 16 vCPUs, summing to 2.8 min.", "r²SCAN single point, 3 runs (9 atoms): from 36 s (833 k-points) to 2.5 min (952 k-points) on 4 vCPUs (Intel Xeon), summing to 5.0 min.", "Together these used 3.1 vCPU-hours.", "These runs were for 4 cuts of its faces together."]}}